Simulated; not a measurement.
{"formula": "AgAlS2", "space_group": "I-42d", "property": "dielectric response", "method": {"name": "r²SCAN perturbation theory, at 0 K", "program": "dft", "known_error": "In our tests against measurements, in r²SCAN, electronic permittivities over 5, in transition metals' compounds, were typically 16% too high (12 crystals), and static ones under 20 in those compounds were 13% off (10, mostly measured at room temperature)."}, "notes": ["The indices and the reflectance, at normal incidence, hold well below the gap and above the vibrations, and the polarisability is by Clausius and Mossotti's relation. A single permittivity is a mean over directions, and the single index and the reflectance follow from the mean electronic permittivity. The principal indices are listed lowest first, and the birefringence is their spread.", "Tensors have x along a and y in the plane of a and b, and a Born tensor is that of the atom at its site's listed position, with a row for each direction of the field.", "The listed frequencies are harmonic, at Γ and transverse, with each degenerate set given once. Stability away from Γ wasn't calculated.", "The static permittivity is for a cell that keeps its shape, so it leaves out any part from a piezoelectric strain.", "The remaining notes are on the crystal's structure and ground state.", "r²SCAN puts Cu's and Ag's filled d levels too high, so such a compound's gap is typically 0.6 to 1.1 eV too narrow, and can close."], "structure": {"cell": {"a": 5.731, "c": 10.342}, "sites": [["Ag", "4a", 0, 0, 0], ["Al", "4b", 0, 0, 0.5], ["S", "8d", 0.2952, 0.25, 0.125]], "relaxed_in": "r²SCAN", "starting_structure": "a measured one from the Crystallography Open Database"}, "values": {"static_permittivity": 7.62, "electronic_permittivity": 5.26, "ionic_permittivity": 2.35, "refractive_index": 2.29, "principal_refractive_indices": [2.243, 2.319, 2.319], "birefringence": 0.076, "reflectance_below_the_gap": 0.154, "electronic_polarisability_Å3_per_formula_unit": 11.9, "static_permittivity_tensor": [[7.69, 0, 0], [0, 7.69, 0], [0, 0, 7.47]], "electronic_permittivity_tensor": [[5.38, 0, 0], [0, 5.38, 0], [0, 0, 5.03]], "born_charges_e": [{"site": "Ag", "mean": 1.02, "tensor": [[1.09, -0.06, 0], [0.06, 1.09, 0], [0, 0, 0.87]]}, {"site": "Al", "mean": 2.67, "tensor": [[2.66, -0.02, 0], [0.02, 2.66, 0], [0, 0, 2.69]]}, {"site": "S", "mean": -1.84, "tensor": [[-1.71, 0, 0], [0, -2.03, 0.68], [0, 0.6, -1.78]]}], "infrared_active_frequencies_cm-1": [37, 76, 115, 215, 218, 225, 426, 440, 441], "permittivity_that_each_adds": [0.02, 0.04, 0.3, 0.0, 0.28, 0.37, 0.37, 0.39, 0.57], "other_optical_frequencies_cm-1": [56, 240, 249, 293, 379, 415], "highest_polar_longitudinal_frequency_cm-1": 492}, "measured": ["Measured: refractive index 2.3 (chalcopyrite)."], "ground_state": {"method": "r²SCAN", "program": "dft", "energy_above_hull_meV_per_atom": 0, "magnetic_order": "none"}, "notes_on_the_results": {"notes": ["Of the 2.35 that the ions add to the mean permittivity, 0.57 comes from the vibration at 441 cm⁻¹ (kinetic energy 52% S and 48% Al), 0.39 from that at 440 cm⁻¹ (55% S and 45% Al) and 0.37 from that at 225 cm⁻¹ (83% S and 13% Al). The lowest vibration that adds 0.1 or more is at 115 cm⁻¹ (43% Ag, 33% S and 24% Al), and adds 0.30. The polar vibrations' mean frequency, weighted by what each adds and taken over inverse squares, is 231 cm⁻¹. That leaves out those under 115 cm⁻¹, which together add only 0.06.", "The lowest optical vibration's kinetic energy is 84% Ag and 14% S, and the highest one's 52% S and 48% Al."]}, "run_times": {"this_property": ["r²SCAN DFPT Γ-point phonons, permittivity and Born charges with their ground state (8 atoms, 5×5×5 k-mesh, 6×6×6 k-mesh for the field's response in a reduced basis): 2.1 min on 16 vCPUs (AMD EPYC)."]}}